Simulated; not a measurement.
{"formula": "Ti2V2Zn", "space_group": "I4/mmm", "property": "relaxed structure and formation energy", "method": {"name": "r²SCAN", "program": "dft", "known_error": "On magnetic metals in our tests, it missed measured formation enthalpies by 0.08 eV per atom and volumes by 2% on average. Its competing phases and elements may have used any of our builds. Put on one zero, their energies agreed within 0.13 meV per atom in nine of ten, but about one magnetic run in fifty ended in another state."}, "notes": ["A learned potential took the relaxation's first steps, and DFT finished it. No distortion of lower symmetry was looked for, except any that an order of spins or orbitals brings, so the crystal may be unstable against one.", "The hull is built from a list of measured and predicted phases of these elements, in the same method. Most of those were relaxed by a learned potential and then loosely by DFT, which in a few left the potential's cell as it was.", "In our tests the cohesive energies of 22 transition metals missed by 0.4 eV per atom on average, and a compound carries its elements' errors in proportion.", "The states at the Fermi level are averaged over about 0.1 eV.", "The formation energy is relative to ω-Ti (lower in r²SCAN than its usual form), bcc V and hcp Zn.", "Our list of phases has no other structure of this formula, so none was compared.", "r²SCAN can give a metal moments that are too large, or that the real one lacks, and can choose the wrong order."], "caution": "Some of these results are doubtful; see the notes after them.", "values": {"formation_energy_eV_per_atom": -0.102, "energy_above_hull_meV_per_atom": 13, "cohesive_energy_eV_per_atom": 4.14, "band_gap_eV": 0.0, "states_at_fermi_level_per_eV_per_atom": 1.05, "unenhanced_sommerfeld_coefficient_mJ_per_K2_per_mol_of_atoms": 2.46, "density_g_per_cm3": 5.78, "volume_Å3_per_atom": 15.11, "magnetic_order": "antiferromagnetic", "kind_of_order_is_decided_in_this_method": true, "net_moment_μB_per_formula_unit": 0.0, "dimensions_of_bonding": 3, "is_polar": false, "nearest_neighbours_Å": {"V–V": 2.6, "Ti–V": 2.71, "Ti–Zn": 2.73}, "neighbours": {"Ti": "5 V (4 at 2.71 and 1 at 2.97 Å), 4 Zn at 2.73 Å and 5 Ti (4 at 3.11 and 1 at 3.24 Å)", "V": "8 V (4 at 2.60 and 4 at 3.11 Å), 5 Ti (4 at 2.71 and 1 at 2.97 Å) and 1 Zn at 3.20 Å", "Zn": "8 Ti at 2.73 Å, 4 Zn at 3.11 Å and 2 V at 3.20 Å"}, "lowest_mixture_of_other_formulas": [{"formula": "TiV2", "space_group": "I4/mmm", "share_of_atoms": 0.6, "formation_energy_eV_per_atom": -0.016, "structure_is_from": "Alexandria"}, {"formula": "TiZn", "space_group": "P4/mmm", "share_of_atoms": 0.4, "formation_energy_eV_per_atom": -0.263, "structure_is_by_analogy": true}], "energy_above_that_mixture_meV_per_atom": 13}, "structure": {"cell": {"a": 3.115, "c": 15.575}, "sites": [["Ti", "4e", 0, 0, 0.3959], ["V", "4e", 0, 0, 0.2054], ["Zn", "2a", 0, 0, 0]], "relaxed_in": "r²SCAN", "before_relaxation": {"source": "a guess, made by putting other elements into another crystal's structure, and relaxing or resizing it with learned potentials", "space_group": "I4/mmm", "cell": {"a": 3.083, "c": 15.626}, "sites": [["Ti", "4e", 0, 0, 0.3935], ["V", "4e", 0, 0, 0.2078], ["Zn", "2a", 0, 0, 0]]}}, "notes_on_the_results": {"notes": ["The relaxed crystal is itself among the listed phases, one built by analogy with a form of Ti₂V₂Rh.", "In its magnetic order, a distortion strains the crystal by up to 1.2%, which is averaged out in the structure that is given."]}, "run_times": {"relaxation_and_ground_state": ["The learned potential PET-OMat, first guess at the structure, which DFT may not use (5 atoms): 9 s on 4 vCPUs (Intel Xeon).", "r²SCAN single point, 17 runs: from 6 s (5 atoms, 800 k-points, light settings) to 21 s (10 atoms, 392 k-points, spin-polarised, light settings) on 4 vCPUs (AMD EPYC), summing to 3.8 min.", "r²SCAN single point, 8 runs (10 atoms, spin-polarised): from 6 s (400 k-points, light settings) to 14 s (576 k-points) on 16 vCPUs (AMD EPYC), summing to 86 s.", "r²SCAN relaxation, 2 runs (5 atoms, 576 k-points): 12 s (5 steps) and 19 s (6 steps) on 4 vCPUs (AMD EPYC).", "r²SCAN relaxation (10 atoms, 280 k-points, spin-polarised, 10 steps): 22 s on 16 vCPUs (AMD EPYC).", "r²SCAN single point with band energies (10 atoms, 576 k-points, bands at 262 k-points, spin-polarised): 19 s on 16 vCPUs (AMD EPYC).", "Together these used 52 vCPU-minutes."]}}